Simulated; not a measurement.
{"formula": "C18H34B2FeN2", "space_group": "P-1", "property": "Bader charges", "method": {"name": "r²SCAN+rVV10, with Bader's analysis of the density", "program": "our DFT code", "known_error": "In our tests on over 100 crystals, our DFT code's and VASP's mean charges of an element differed by 0.01 e in the median, and by about 0.3 e at most, in perchlorates, where our DFT code's match a calculation with all the electrons."}, "notes": ["Sites are numbered by element in the order of the structure's list, and are given only where an element's atoms differ by 0.05 e or more.", "A Bader charge is not an oxidation state: in a salt it's usually smaller, and in an alloy it also counts how the atoms share the space.", "Our own script averages the atoms' charges, and gives any maximum of the density on a bond between two like atoms of a non-metal or metalloid to those atoms.", "The remaining notes are on the crystal's structure and ground state.", "In a crystal of molecules, the gap in r²SCAN+rVV10 was typically 35 to 45% narrower than by G₀W₀ in our tests."], "structure": {"cell": {"a": 5.746, "b": 9.312, "c": 9.466, "alpha": 112.3, "beta": 98.38, "gamma": 93.77}, "sites": [["N", "2i", 0.2078, 0.2759, 0.5347], ["H", "2i", 0.0433, 0.7175, 0.3188], ["H", "2i", 0.0272, 0.301, 1.0068], ["H", "2i", 0.0912, 0.606, 0.4354], ["H", "2i", 0.1533, 0.8135, 0.5229], ["H", "2i", 0.117, 0.3567, 0.3356], ["H", "2i", 0.2009, 0.0358, 0.4792], ["H", "2i", 0.2401, 0.4839, 0.8538], ["H", "2i", 0.2821, 0.5176, 0.6064], ["H", "2i", 0.3154, 0.8616, 0.8054], ["H", "2i", 0.3293, 0.9181, 0.1919], ["H", "2i", 0.2859, 0.1527, 0.6816], ["H", "2i", 0.413, 0.2516, 0.3398], ["H", "2i", 0.4266, 0.162, 1.0045], ["H", "2i", 0.4911, 0.3822, 0.8402], ["H", "2i", 0.487, 0.1458, 0.5521], ["H", "2i", 0.5208, 0.5797, 0.8636], ["H", "2i", 0.4686, 0.5824, 0.4074], ["Fe", "1a", 0, 0, 0], ["B", "2i", 0.2043, 0.2463, 0.3507], ["C", "2i", 0.0364, 0.7146, 0.4324], ["C", "2i", 0.0432, 0.1816, 0.934], ["C", "2i", 0.055, 0.082, 0.2379], ["C", "2i", 0.1447, 0.9349, 0.1711], ["C", "2i", 0.1938, 0.9482, 0.8285], ["C", "2i", 0.2543, 0.1084, 0.9337], ["C", "2i", 0.3019, 0.1442, 0.5655], ["C", "2i", 0.3635, 0.4266, 0.6339], ["C", "2i", 0.404, 0.4686, 0.8074]], "relaxed_in": "r²SCAN+rVV10", "starting_structure": "a measured one from the Crystallography Open Database"}, "values": {"mean_charges_e": {"N": -1.21, "H": -0.04, "Fe": 0.85, "B": 1.97, "C": -0.06}, "charges_of_unlike_sites_e": {"H1": 0.04, "H2": 0.05, "H3": 0.05, "H4": 0.05, "H5": -0.65, "H6": 0.05, "H7": 0.01, "H8": 0.04, "H9": 0.06, "H10": 0.05, "H11": 0.06, "H12": -0.65, "H13": 0.06, "H14": 0.01, "H15": 0.03, "H16": 0.04, "H17": 0.04, "C1": 0.26, "C2": -0.18, "C3": -0.63, "C4": -0.19, "C5": -0.19, "C6": -0.18, "C7": 0.27, "C8": 0.3, "C9": -0.02}, "mean_basin_volumes_Å3": {"N": 8.1, "H": 7.0, "Fe": 10.1, "B": 2.7, "C": 9.8}}, "ground_state": {"method": "r²SCAN+rVV10", "program": "our DFT code", "energy_above_hull_meV_per_atom": 188, "magnetic_order": "none"}, "notes_on_the_results": {"notes": ["The basins leave out 3% of the cell, where the density is under 0.001 electrons per bohr³.", "The remaining notes are on the crystal's structure and ground state.", "Its volume ends 6% smaller than in the measured structure from which it began. The calculation leaves out thermal and zero-point expansion."]}, "run_times": {"this_property": ["Our DFT code, r²SCAN+rVV10 single point with Bader charges (57 atoms, 96 k-points): 41 s on 16 vCPUs (Intel Xeon)."]}}